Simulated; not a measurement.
{"material": "amorphous SiO₂/largely crystalline HfO₂ with an oxide layer of 50% W and 50% Yb, at 10.9×10¹⁴ cations/cm²", "family": "thinner and thicker dipole layers between amorphous silica and largely crystalline hafnia", "design": {"dopant": "Yb", "codopant": "W", "share": 50, "cations": 12}, "added_cations_1e14_per_cm2": {"W": 5.44, "Yb": 5.44}, "method": "Learned potentials made this structure. NEP89 quenched the two films, and PET-MAD relaxed them, and then, with every mass set to 25 u, melted the middle of the stack at 5000 K, held it at 3200 K for 4.5 ps, cooled it to 1400 K in 9 ps and then to 100 K, and relaxed it. r²SCAN in VASP at 420 eV (PAW, Γ point, dipole correction) then relaxed it for up to 12 steps, towards 0.12 eV/Å. Atoms tagged 0 stayed where the potentials put them, and those tagged 2 moved as one body. A threshold shift is the vacuum step of a blank, which is the same stack with a layer of HfO₂, less this stack's. The learned potential is poor for open 4f shells, so it melted Lu in place of Yb, and only the DFT relaxation tells the two apart. There Yb is trivalent, with its 4f electrons held in the core, so their levels are left out of the gap. Our DFT code has no PAW file of Eu, Gd or Yb with 4f in the core, so VASP calculated these cells. The undoped ones are our DFT code's. The blank's layer has as many cations as this one. What HSE06 adds to the blank is taken from a blank with eight. No cell was tested for whether bonds still join the silica to the hafnia.", "check_against_measurements": "At this dose the method failed its check. With La, Al and Y, mean shifts from the blank were 0.37 V off, where predicting no shift gives 0.29, though the three came out in the measured order. From the stack with no layer, which wasn't the check's zero, they were 0.20 V off. The measured values were interpolated or scaled from other doses, and the other elements and quantities are unchecked at this one. No measured shift was compared for W. No measured shift was compared for Yb.", "limits": "There is no silicon channel, gate metal or fixed charge, and the layer was put at the interface by hand. The potentials have no explicit long-range electrostatics. PET-MAD's energies favour large dipoles more than r²SCAN's do, so it probably exaggerates differences between layers. The slab's free faces can set its gap. The melt's height is fixed by an assumed volume for each oxide, which the added thickness mostly repeats.", "note": "This is one small glass. Its step scatters from glass to glass by 0.6 to 1.2 V, depending on the layer, so only the mean of many is a prediction. A state's shares are of its weight inside VASP's PAW spheres, and another division would give other shares.", "zero_of_the_shifts": "The blank only adds HfO₂ to HfO₂, which should shift nothing, yet its vacuum step lies 0.41 ± 0.05 V from that of the stack with no layer, for an unknown cause. So the zero of these shifts is unsure by about that much, and those from the blank were mostly more negative than the measured ones. This layer's mean shift is negative from the blank and positive from the stack with no layer, so the calculation doesn't show which way it moves a threshold.", "threshold_shift_of_all_cells_V": {"mean": -0.281, "standard_error": 0.092, "cells": 128, "mean_from_the_stack_with_no_layer": 0.129}, "r2SCAN": {"vacuum_step_hafnia_less_silica_eV": -2.922, "slab_gap_eV": 2.528, "highest_filled_state_shares": {"O": 0.95, "Si": 0.01, "Hf": 0.0, "Yb": 0.04, "W": 0.0}, "lowest_empty_state_shares": {"O": 0.22, "Si": 0.0, "Hf": 0.07, "Yb": 0.01, "W": 0.69}, "threshold_shift_V": 1.67, "largest_force_left_eV_per_angstrom": 0.2, "dopants": {"W": {"effective_coordination_number": 4.18, "oxygen_bond_angstrom": 1.806, "share_of_its_oxygens_on_Si": 0.08, "share_of_its_oxygens_on_Hf": 0.56}, "Yb": {"effective_coordination_number": 4.76, "oxygen_bond_angstrom": 2.158, "share_of_its_oxygens_on_Si": 0.36, "share_of_its_oxygens_on_Hf": 0.36}}, "Si_O_Si_bridges": 43, "oxygens_on_one_Si": 10, "O_O_bonds": 0}, "structure_from_the_learned_potentials": {"cell_angstrom": [10.5, 10.5, 32.0], "elements": "O O O O Si O O Si Si Si O O Si O O O O Si Si O O O O O Si Si O Si O O O O O Si Si Si O Si Si Si Si O O O O O O Si O O O O O O O O O O Si Si Si O O Si O O Si O O O Si O O O Hf O O Hf O O O Hf O O Hf O Hf Hf O O O O Hf Hf Hf O O O Hf Hf O O O O O O O Hf Hf Hf Hf O O Hf Hf O O O O Hf O O Hf Hf O Hf O Hf O O O Hf O O O O O O Hf O O O O O Yb O O Yb O W O O Yb O O O O O W O O O Yb O O O O O W O Yb O W Yb O O O O O W W O O", "tags": "010010111110011101101110100110101000000001110010011010100001000001101110212112121222212221121112211222222211111112221111121121121212121222221211111111111111111111111111111111111111111", "positions_angstrom": [[6.782, 2.084, 7.639], [9.047, 8.273, 10.942], [2.41, 1.189, 8.436], [6.141, 0.869, 5.399], [1.221, 6.234, 11.962], [6.708, 7.78, 6.667], [5.56, 7.153, 12.302], [8.595, 1.755, 13.317], [0.278, 4.376, 9.622], [5.262, 7.388, 10.743], [10.169, 1.592, 12.734], [4.824, 8.987, 5.52], [7.979, 6.825, 7.085], [4.182, 8.537, 10.585], [4.762, 5.93, 10.181], [0.976, 5.364, 10.658], [10.348, 5.186, 8.321], [2.648, 8.928, 10.94], [8.117, 7.312, 9.976], [9.706, 1.882, 8.041], [1.24, 3.338, 8.863], [7.954, 7.458, 13.245], [8.145, 5.858, 10.65], [5.014, 4.557, 7.836], [6.261, 1.819, 11.444], [10.426, 5.354, 6.705], [1.465, 5.712, 6.253], [0.008, 1.989, 11.164], [2.052, 9.325, 9.506], [2.702, 5.34, 8.531], [9.885, 3.424, 10.66], [10.083, 3.88, 6.149], [5.85, 8.269, 14.747], [9.359, 0.531, 8.875], [7.016, 2.098, 6.026], [4.957, 0.007, 6.127], [5.346, 5.989, 5.577], [6.513, 0.741, 8.496], [1.21, 9.049, 8.159], [5.143, 7.518, 6.187], [9.977, 2.309, 6.495], [6.575, 7.877, 9.97], [10.375, 5.942, 19.367], [8.442, 0.774, 14.679], [9.336, 6.486, 6.21], [7.905, 10.429, 8.514], [2.522, 10.025, 12.076], [2.366, 6.455, 7.404], [0.948, 1.643, 6.16], [7.514, 1.143, 12.265], [6.074, 1.104, 10.007], [7.331, 5.355, 7.275], [10.317, 6.677, 12.746], [8.602, 1.874, 5.686], [3.694, 3.377, 9.766], [1.222, 7.476, 7.949], [6.362, 3.542, 5.626], [3.753, 7.246, 7.05], [2.174, 0.802, 6.84], [6.402, 7.236, 13.691], [5.979, 4.816, 6.555], [10.334, 9.829, 8.434], [5.356, 10.391, 7.725], [4.13, 4.898, 9.152], [1.809, 9.721, 6.812], [1.906, 7.597, 11.482], [2.376, 2.425, 9.507], [3.577, 0.885, 6.019], [9.656, 0.85, 10.408], [1.625, 1.941, 10.907], [9.321, 7.997, 12.527], [8.545, 7.534, 8.405], [7.671, 5.581, 24.775], [3.614, 6.539, 15.37], [2.42, 6.7, 25.071], [1.141, 7.231, 21.672], [9.532, 4.254, 22.617], [9.422, 1.448, 25.072], [6.545, 10.222, 18.545], [7.669, 8.107, 24.582], [8.475, 1.645, 17.272], [4.17, 4.116, 26.171], [4.161, 2.86, 24.588], [5.92, 8.073, 26.534], [2.419, 1.451, 25.073], [3.941, 8.705, 20.462], [5.922, 6.699, 25.066], [4.169, 9.365, 26.169], [2.422, 5.266, 26.601], [7.56, 2.321, 20.979], [9.434, 6.892, 23.004], [0.667, 8.106, 24.585], [7.684, 7.698, 22.319], [4.925, 5.086, 15.698], [4.35, 2.364, 22.451], [5.923, 5.264, 26.595], [0.668, 2.857, 24.59], [8.369, 0.049, 20.12], [7.425, 1.597, 19.067], [5.921, 1.449, 25.071], [9.421, 2.821, 26.543], [2.417, 8.073, 26.541], [5.92, 0.013, 26.598], [2.421, 0.015, 26.599], [4.169, 0.334, 24.779], [7.669, 2.857, 24.587], [4.101, 3.68, 21.043], [0.637, 8.846, 22.555], [7.682, 3.517, 22.586], [10.293, 5.82, 21.439], [4.331, 9.169, 22.327], [5.484, 1.98, 18.961], [6.105, 7.781, 19.527], [0.67, 9.362, 26.17], [7.671, 9.361, 26.168], [9.421, 0.012, 26.599], [0.964, 9.948, 20.716], [9.165, 9.473, 22.641], [5.645, 7.014, 22.673], [7.885, 0.415, 22.087], [6.495, 9.414, 22.201], [7.671, 0.332, 24.781], [5.446, 5.371, 21.392], [7.861, 8.712, 18.949], [9.419, 8.07, 26.537], [0.609, 2.908, 22.465], [2.484, 9.404, 22.956], [7.672, 4.115, 26.168], [2.384, 1.937, 22.928], [9.419, 5.264, 26.597], [3.962, 4.035, 16.968], [0.671, 4.113, 26.174], [6.217, 1.551, 23.014], [5.919, 2.824, 26.539], [4.724, 3.323, 14.496], [0.671, 0.33, 24.78], [0.672, 5.579, 24.781], [2.419, 2.824, 26.544], [9.422, 6.698, 25.068], [4.162, 8.109, 24.585], [8.016, 6.681, 18.113], [4.169, 5.583, 24.78], [1.288, 4.538, 21.666], [9.985, 9.217, 13.279], [3.904, 3.414, 18.905], [8.611, 7.837, 20.571], [0.27, 2.162, 20.529], [7.524, 4.787, 12.372], [4.422, 0.42, 15.119], [4.132, 1.734, 13.962], [4.378, 0.543, 21.487], [6.352, 5.66, 14.143], [4.054, 8.718, 15.66], [0.392, 0.527, 15.703], [2.43, 6.876, 18.266], [9.302, 1.707, 22.953], [8.382, 3.756, 18.746], [5.941, 4.727, 19.4], [1.174, 5.62, 18.177], [2.699, 1.287, 19.11], [2.113, 8.725, 14.819], [4.917, 1.379, 12.346], [1.617, 6.672, 14.801], [3.948, 6.144, 20.134], [2.031, 5.536, 13.138], [7.496, 5.478, 21.556], [0.054, 0.424, 18.22], [0.583, 5.704, 16.498], [7.292, 5.044, 18.228], [1.768, 4.025, 18.605], [1.218, 10.303, 13.658], [6.78, 4.515, 16.63], [4.418, 7.404, 18.898], [4.539, 0.038, 19.328], [2.402, 1.793, 13.833], [6.365, 3.396, 11.42], [5.112, 6.483, 17.509], [5.735, 4.065, 22.86], [3.983, 8.954, 17.867], [9.249, 0.368, 16.285], [1.007, 0.824, 19.618], [8.389, 3.298, 13.572], [8.791, 9.295, 17.041]]}, "structure_after_r2SCAN": {"cell_angstrom": [10.5, 10.5, 32.0], "elements": "O O O O Si O O Si Si Si O O Si O O O O Si Si O O O O O Si Si O Si O O O O O Si Si Si O Si Si Si Si O O O O O O Si O O O O O O O O O O Si Si Si O O Si O O Si O O O Si O O O Hf O O Hf O O O Hf O O Hf O Hf Hf O O O O Hf Hf Hf O O O Hf Hf O O O O O O O Hf Hf Hf Hf O O Hf Hf O O O O Hf O O Hf Hf O Hf O Hf O O O Hf O O O O O O Hf O O O O O Yb O O Yb O W O O Yb O O O O O W O O O Yb O O O O O W O Yb O W Yb O O O O O W W O O", "tags": "010010111110011101101110100110101000000001110010011010100001000001101110212112121222212221121112211222222211111112221111121121121212121222221211111111111111111111111111111111111111111", "positions_angstrom": [[6.782, 2.084, 7.639], [9.143, 8.288, 10.925], [2.41, 1.189, 8.436], [6.141, 0.869, 5.399], [1.314, 6.241, 11.939], [6.708, 7.78, 6.667], [5.598, 7.19, 12.297], [8.653, 1.815, 13.308], [0.279, 4.383, 9.619], [5.301, 7.404, 10.729], [10.213, 1.625, 12.725], [4.824, 8.987, 5.52], [7.979, 6.825, 7.085], [4.257, 8.587, 10.554], [4.768, 5.955, 10.167], [0.975, 5.356, 10.672], [10.348, 5.186, 8.321], [2.713, 8.939, 10.895], [8.188, 7.328, 9.98], [9.706, 1.882, 8.041], [1.249, 3.346, 8.864], [8.036, 7.505, 13.2], [8.262, 5.866, 10.638], [5.014, 4.557, 7.836], [6.316, 1.85, 11.435], [10.426, 5.354, 6.705], [1.465, 5.712, 6.253], [0.026, 1.992, 11.14], [2.08, 9.332, 9.484], [2.702, 5.34, 8.531], [9.885, 3.422, 10.649], [10.083, 3.88, 6.149], [5.935, 8.323, 14.73], [9.359, 0.531, 8.875], [7.016, 2.098, 6.026], [4.957, 0.007, 6.127], [5.346, 5.989, 5.577], [6.513, 0.741, 8.496], [1.21, 9.049, 8.159], [5.143, 7.518, 6.187], [9.977, 2.309, 6.495], [6.647, 7.868, 10.008], [10.523, 6.102, 19.414], [8.532, 0.867, 14.694], [9.336, 6.486, 6.21], [7.905, 10.429, 8.514], [2.549, 10.032, 12.035], [2.366, 6.455, 7.404], [0.948, 1.643, 6.16], [7.559, 1.186, 12.286], [6.106, 1.122, 10.016], [7.331, 5.355, 7.275], [10.449, 6.76, 12.766], [8.602, 1.874, 5.686], [3.701, 3.384, 9.778], [1.222, 7.476, 7.949], [6.362, 3.542, 5.626], [3.753, 7.246, 7.05], [2.174, 0.802, 6.84], [6.484, 7.305, 13.65], [5.979, 4.816, 6.555], [10.334, 9.829, 8.434], [5.356, 10.391, 7.725], [4.13, 4.898, 9.152], [1.809, 9.721, 6.812], [2.029, 7.569, 11.418], [2.387, 2.429, 9.497], [3.577, 0.885, 6.019], [9.66, 0.848, 10.412], [1.637, 1.94, 10.896], [9.418, 8.049, 12.513], [8.545, 7.534, 8.405], [7.928, 5.828, 24.738], [3.66, 6.629, 15.38], [2.676, 6.947, 25.034], [1.396, 7.414, 21.732], [9.786, 4.465, 22.612], [9.678, 1.695, 25.036], [6.784, 10.452, 18.562], [7.926, 8.354, 24.546], [8.656, 1.826, 17.244], [4.426, 4.363, 26.134], [4.418, 3.106, 24.551], [6.176, 8.319, 26.497], [2.676, 1.698, 25.036], [4.194, 8.966, 20.478], [6.178, 6.945, 25.029], [4.425, 9.612, 26.132], [2.679, 5.513, 26.564], [7.831, 2.545, 20.965], [9.66, 7.114, 22.989], [0.923, 8.353, 24.548], [7.935, 7.95, 22.301], [5.034, 5.226, 15.644], [4.608, 2.612, 22.431], [6.179, 5.511, 26.558], [0.924, 3.104, 24.553], [8.609, 0.278, 20.109], [7.663, 1.822, 19.054], [6.177, 1.696, 25.034], [9.677, 3.068, 26.506], [2.674, 8.32, 26.504], [6.176, 0.26, 26.561], [2.677, 0.262, 26.562], [4.426, 0.581, 24.742], [7.926, 3.103, 24.55], [4.358, 3.915, 21.033], [0.898, 9.069, 22.52], [7.921, 3.75, 22.548], [10.54, 6.019, 21.464], [4.582, 9.451, 22.311], [5.734, 2.216, 19.002], [6.302, 8.012, 19.463], [0.926, 9.609, 26.133], [7.927, 9.608, 26.131], [9.677, 0.258, 26.563], [1.211, 10.093, 20.66], [9.427, 9.701, 22.607], [5.928, 7.234, 22.676], [8.147, 0.644, 22.056], [6.75, 9.661, 22.191], [7.927, 0.579, 24.744], [5.695, 5.606, 21.373], [8.062, 8.915, 18.922], [9.676, 8.317, 26.5], [0.851, 3.121, 22.435], [2.726, 9.656, 22.931], [7.928, 4.362, 26.131], [2.639, 2.192, 22.908], [9.675, 5.511, 26.56], [4.21, 4.14, 16.966], [0.927, 4.36, 26.137], [6.481, 1.799, 22.995], [6.175, 3.071, 26.502], [4.784, 3.471, 14.471], [0.927, 0.577, 24.743], [0.928, 5.826, 24.744], [2.675, 3.07, 26.508], [9.678, 6.944, 25.031], [4.418, 8.356, 24.548], [8.21, 6.901, 18.081], [4.426, 5.83, 24.743], [1.528, 4.73, 21.626], [10.066, 9.273, 13.288], [4.125, 3.606, 18.902], [8.81, 8.069, 20.549], [0.521, 2.347, 20.522], [7.585, 4.824, 12.346], [4.531, 0.534, 15.14], [4.211, 1.849, 13.969], [4.628, 0.801, 21.484], [6.442, 5.729, 14.121], [4.147, 8.825, 15.66], [0.546, 0.716, 15.647], [2.557, 7.166, 18.379], [9.565, 1.925, 22.938], [8.582, 3.93, 18.693], [6.141, 4.997, 19.37], [1.344, 5.86, 18.206], [2.93, 1.5, 19.092], [2.227, 8.855, 14.799], [4.98, 1.436, 12.361], [1.681, 6.807, 14.717], [4.175, 6.396, 20.201], [2.128, 5.562, 13.126], [7.737, 5.67, 21.528], [0.266, 0.656, 18.163], [0.741, 5.941, 16.526], [7.499, 5.246, 18.184], [2.02, 4.28, 18.596], [1.296, 10.39, 13.621], [6.913, 4.755, 16.592], [4.583, 7.632, 18.898], [4.784, 0.274, 19.308], [2.472, 1.866, 13.795], [6.439, 3.428, 11.404], [5.179, 6.724, 17.461], [5.987, 4.293, 22.834], [4.171, 9.205, 17.876], [9.417, 0.518, 16.271], [1.229, 1.003, 19.58], [8.457, 3.361, 13.571], [9.01, 9.433, 17.066]]}, "run_times": ["melt and quench of 2 cells with the learned potential PET-MAD, 64 runs (183 atoms): 2,363 to 5,221 s each on 4 vCPUs (AMD EPYC, Intel Xeon).", "r²SCAN relaxation in VASP, 128 runs (183 atoms): 1,918 to 6,652 s each on 16 vCPUs (AMD EPYC, Intel Xeon).", "HSE06 single point in VASP, 4 runs (183 atoms): 1,917 to 3,871 s each on 16 vCPUs (AMD EPYC)."]}